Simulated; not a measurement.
{"material": "amorphous Si₀.₈B₀.₂O₁.₉ on GaN", "family": "amorphous insulators on GaN and silicon carbide", "design": {"channel": "GaN", "host": "Si", "guest": "B", "share": 0.2, "nitrogen": 0}, "what": "one cell of amorphous Si₀.₈B₀.₂O₁.₉", "formula": "B8O76Si32", "method": "Quenched from the melt with the learned potential PET-MAD, which also gave the vibrations, and relaxed with its cell in r²SCAN (our DFT code). The gap with vibrations is from one snapshot, so its difference from the gap at rest is noisy. A gap is at Γ. It passes over one filled level for every 20 anions, and up to as many empty ones that are spread over fewer than ten atoms. The optical permittivity is from r²SCAN in VASP.", "check_against_measurements": {"summary": "Barriers for holes were compared with 18 photoemission values from three groups, mostly of simple oxides on GaN. A change of insulator within one group's values was 0.63 eV off, against 1.03 eV for predicting no change, but among the metal oxides alone it was hardly better than predicting no change. Barriers for electrons failed the same check (1.6 eV off, no better than no change), and oxynitrides, the interface's own dipole and the other properties are unchecked.", "properties": {"barrier for holes": {"bar": "missed, with an error in a change of 0.63 eV, where 0.5 was allowed and predicting no change gives 1.03", "least_change_taken_as_resolved": "0.65 eV"}}, "failed": {"barrier for electrons": "an error in a change of 1.63 eV, against a bar of 0.50 and 1.60 for predicting no change"}}, "known_limit": "Against 12 measured cases on GaN and SiC, ten of this method's conduction edges were within about 0.8 eV, as often high as low. MgO's was about 3 eV too low, and that of an oxide of Al and Ti 1.5 eV too high. So a change in the barrier for electrons between insulators was no better than predicting none.", "caveats": ["By our own rule, a cell is partly crystallised if its cations' strongest Bragg peak is over half a perfect crystal's. Glassy ones have 0.15 to 0.4 of it, and some lie between.", "The hybrid's gaps of these glasses can miss those of real films by about 2 eV either way. Silica's is 9.9 eV against a measured 8.9 (Afanas'ev and Stesmans, 2000), and MgO's barriers on GaN are 2.3 eV for holes and 0.1 for electrons, against a measured 1.2 and 2.8 (Supardan and colleagues, 2019)."], "quench_ps": 14.1, "partly_crystallised": false, "density_g_cm3": 2.198, "optical_permittivity_zz": 2.145, "gap_ev": {"r2scan": 6.452, "hse06": 7.6, "dielectric_dependent_pbe0": 10.642, "dielectric_dependent_pbe0_with_vibrations": 10.24}, "cations": {"B": {"anions_around": 3.0, "median_bond_angstrom": 1.368}, "Si": {"anions_around": 4.0, "median_bond_angstrom": 1.618}}, "largest_force_left_ev_angstrom": 0.04, "structure_from_learned_potential": {"lattice_angstrom": [[11.755, 0.0, 0.0], [0.0, 11.755, 0.0], [0.0, 0.0, 11.755]], "sites_fractional": [["B", 0.9009, 0.2434, 0.7798], ["O", 0.9981, 0.2702, 0.8398], ["O", 0.8078, 0.5031, 0.1669], ["O", 0.4274, 0.3903, 0.9382], ["O", 0.2753, 0.8551, 0.8651], ["O", 0.0895, 0.2298, 0.042], ["Si", 0.8411, 0.9184, 0.2121], ["B", 0.5756, 0.3708, 0.1215], ["O", 0.1339, 0.2418, 0.4609], ["Si", 0.8763, 0.1364, 0.3516], ["O", 0.2022, 0.4397, 0.8253], ["O", 0.022, 0.48, 0.2073], ["Si", 0.2038, 0.2709, 0.1053], ["Si", 0.3851, 0.89, 0.9412], ["O", 0.2046, 0.2197, 0.2328], ["O", 0.8064, 0.3051, 0.8098], ["O", 0.5464, 0.672, 0.1315], ["Si", 0.132, 0.518, 0.1314], ["O", 0.8708, 0.7032, 0.852], ["O", 0.5418, 0.8306, 0.3873], ["Si", 0.5214, 0.5851, 0.2363], ["B", 0.2365, 0.406, 0.7191], ["O", 0.7758, 0.225, 0.3172], ["O", 0.7616, 0.7744, 0.3559], ["B", 0.4854, 0.086, 0.8236], ["Si", 0.4665, 0.5694, 0.6351], ["O", 0.8562, 0.4056, 0.3569], ["O", 0.8477, 0.008, 0.3156], ["O", 0.3373, 0.3664, 0.4839], ["O", 0.5068, 0.2778, 0.1062], ["O", 0.5252, 0.0389, 0.4749], ["O", 0.8936, 0.3293, 0.0434], ["O", 0.2082, 0.5218, 0.397], ["O", 0.6609, 0.3621, 0.4083], ["Si", 0.1921, 0.1245, 0.5156], ["Si", 0.5033, 0.47, 0.8582], ["O", 0.393, 0.6003, 0.2831], ["O", 0.3132, 0.3174, 0.7017], ["O", 0.9979, 0.5272, 0.8124], ["Si", 0.9003, 0.5025, 0.2684], ["Si", 0.2619, 0.6234, 0.3184], ["O", 0.6092, 0.4011, 0.8059], ["Si", 0.1253, 0.1777, 0.3348], ["O", 0.1259, 0.0614, 0.6175], ["O", 0.425, 0.5083, 0.7514], ["O", 0.1739, 0.6663, 0.8128], ["Si", 0.3731, 0.276, 0.5814], ["B", 0.4345, 0.9629, 0.1561], ["O", 0.115, 0.8667, 0.5154], ["O", 0.5359, 0.9994, 0.1122], ["B", 0.6496, 0.9856, 0.11], ["Si", 0.6113, 0.7759, 0.6524], ["Si", 0.1237, 0.5486, 0.863], ["Si", 0.7696, 0.7942, 0.8696], ["O", 0.9049, 0.1233, 0.9537], ["Si", 0.5623, 0.6954, 0.9967], ["O", 0.3562, 0.9287, 0.0741], ["O", 0.5623, 0.4957, 0.5683], ["Si", 0.837, 0.0133, 0.9926], ["Si", 0.7294, 0.3951, 0.7421], ["Si", 0.061, 0.9378, 0.6218], ["O", 0.545, 0.4561, 0.1946], ["Si", 0.205, 0.7912, 0.7642], ["O", 0.9248, 0.9586, 0.6126], ["O", 0.6725, 0.3727, 0.0569], ["O", 0.9065, 0.966, 0.1011], ["O", 0.604, 0.6195, 0.3418], ["O", 0.5516, 0.8955, 0.6313], ["O", 0.5116, 0.6881, 0.684], ["O", 0.1916, 0.6222, 0.1999], ["O", 0.523, 0.0972, 0.7124], ["O", 0.8977, 0.6232, 0.3335], ["O", 0.2134, 0.4074, 0.1196], ["O", 0.8137, 0.5146, 0.9497], ["O", 0.2687, 0.7777, 0.64], ["O", 0.8954, 0.1578, 0.7041], ["Si", 0.8504, 0.0761, 0.6037], ["O", 0.3212, 0.1516, 0.5554], ["O", 0.6849, 0.755, 0.9722], ["Si", 0.5778, 0.0271, 0.605], ["Si", 0.87, 0.5672, 0.8365], ["O", 0.1085, 0.557, 0.0009], ["O", 0.8867, 0.1403, 0.488], ["O", 0.7009, 0.7949, 0.7521], ["O", 0.705, 0.9104, 0.1801], ["O", 0.7893, 0.5199, 0.7346], ["O", 0.4642, 0.7785, 0.9516], ["O", 0.4818, 0.1801, 0.892], ["O", 0.9951, 0.1731, 0.2919], ["O", 0.1784, 0.0601, 0.391], ["O", 0.7085, 0.0483, 0.0312], ["O", 0.717, 0.3438, 0.6157], ["O", 0.3079, 0.2217, 0.0307], ["O", 0.0926, 0.8693, 0.7377], ["Si", 0.2456, 0.8187, 0.5072], ["Si", 0.4325, 0.2624, 0.9902], ["O", 0.2476, 0.7343, 0.398], ["O", 0.4143, 0.9675, 0.2714], ["O", 0.3456, 0.9093, 0.4779], ["O", 0.9098, 0.8002, 0.2354], ["Si", 0.9732, 0.2412, 0.9734], ["O", 0.4523, 0.9833, 0.8653], ["Si", 0.457, 0.9395, 0.4016], ["Si", 0.6087, 0.3699, 0.5354], ["Si", 0.269, 0.4817, 0.5121], ["B", 0.7643, 0.3327, 0.3616], ["O", 0.3613, 0.5798, 0.5481], ["O", 0.7145, 0.0521, 0.6042], ["O", 0.8252, 0.9174, 0.8944], ["O", 0.5516, 0.5766, 0.9291], ["B", 0.8574, 0.7288, 0.3098], ["O", 0.6676, 0.7232, 0.5393], ["O", 0.1917, 0.4621, 0.6252], ["Si", 0.6399, 0.7363, 0.4056], ["Si", 0.7981, 0.4276, 0.0525], ["O", 0.5108, 0.2775, 0.5695]]}, "structure_after_r2scan": {"lattice_angstrom": [[11.991, -0.155, 0.347], [-0.155, 12.061, -0.458], [0.347, -0.458, 11.529]], "sites_fractional": [["B", 0.8946, 0.2391, 0.7797], ["O", 0.9877, 0.2666, 0.8413], ["O", 0.7934, 0.4983, 0.1691], ["O", 0.4292, 0.3922, 0.9346], ["O", 0.278, 0.8679, 0.8765], ["O", 0.0812, 0.2432, 0.0451], ["Si", 0.8459, 0.9057, 0.2046], ["B", 0.5716, 0.3734, 0.1059], ["O", 0.1303, 0.2398, 0.474], ["Si", 0.8832, 0.1255, 0.3604], ["O", 0.2005, 0.4624, 0.8279], ["O", 0.0058, 0.4929, 0.2049], ["Si", 0.1912, 0.288, 0.1088], ["Si", 0.3901, 0.8946, 0.9471], ["O", 0.194, 0.2428, 0.2372], ["O", 0.8077, 0.3098, 0.7932], ["O", 0.5384, 0.6854, 0.126], ["Si", 0.1205, 0.5303, 0.1361], ["O", 0.8609, 0.6987, 0.8545], ["O", 0.5331, 0.8236, 0.3875], ["Si", 0.5151, 0.5924, 0.2194], ["B", 0.2328, 0.4198, 0.7182], ["O", 0.7875, 0.2132, 0.342], ["O", 0.7496, 0.7798, 0.35], ["B", 0.4892, 0.0812, 0.8284], ["Si", 0.474, 0.5658, 0.6356], ["O", 0.8502, 0.403, 0.3488], ["O", 0.8534, 0.0017, 0.3091], ["O", 0.3387, 0.3669, 0.4763], ["O", 0.4978, 0.2847, 0.0994], ["O", 0.54, 0.0271, 0.4856], ["O", 0.8833, 0.326, 0.0439], ["O", 0.2182, 0.5222, 0.4006], ["O", 0.6573, 0.3523, 0.3951], ["Si", 0.1921, 0.1269, 0.5123], ["Si", 0.5049, 0.4693, 0.8531], ["O", 0.3864, 0.5964, 0.2653], ["O", 0.2993, 0.3275, 0.6967], ["O", 0.0002, 0.5381, 0.8146], ["Si", 0.8826, 0.505, 0.2684], ["Si", 0.2633, 0.6215, 0.3209], ["O", 0.6139, 0.4036, 0.8012], ["Si", 0.125, 0.1823, 0.3385], ["O", 0.1294, 0.0637, 0.617], ["O", 0.4313, 0.4998, 0.7472], ["O", 0.1653, 0.6855, 0.823], ["Si", 0.3672, 0.2834, 0.574], ["B", 0.4466, 0.9613, 0.1644], ["O", 0.128, 0.864, 0.5229], ["O", 0.5506, 0.9795, 0.1147], ["B", 0.6625, 0.9727, 0.1156], ["Si", 0.6109, 0.769, 0.6531], ["Si", 0.1198, 0.5674, 0.8679], ["Si", 0.7677, 0.7928, 0.8603], ["O", 0.9174, 0.1141, 0.9645], ["Si", 0.5531, 0.704, 0.9887], ["O", 0.3647, 0.9379, 0.0856], ["O", 0.5713, 0.4949, 0.5629], ["Si", 0.8482, 0.0043, 0.9926], ["Si", 0.7333, 0.3934, 0.7313], ["Si", 0.0709, 0.9406, 0.631], ["O", 0.5427, 0.4693, 0.1672], ["Si", 0.2052, 0.8044, 0.7758], ["O", 0.9371, 0.949, 0.6202], ["O", 0.6711, 0.3629, 0.0427], ["O", 0.9134, 0.9439, 0.0882], ["O", 0.594, 0.621, 0.3267], ["O", 0.5543, 0.8854, 0.6402], ["O", 0.5151, 0.6832, 0.6961], ["O", 0.1808, 0.6277, 0.2163], ["O", 0.5395, 0.0901, 0.719], ["O", 0.8724, 0.6263, 0.3379], ["O", 0.1984, 0.4221, 0.1203], ["O", 0.8169, 0.5089, 0.9498], ["O", 0.2732, 0.7829, 0.6485], ["O", 0.8846, 0.1396, 0.7197], ["Si", 0.8579, 0.0556, 0.6102], ["O", 0.3196, 0.1587, 0.5439], ["O", 0.6721, 0.7665, 0.9606], ["Si", 0.5912, 0.0101, 0.6113], ["Si", 0.8704, 0.5655, 0.8366], ["O", 0.1036, 0.5743, 0.0094], ["O", 0.898, 0.1193, 0.4972], ["O", 0.7119, 0.7867, 0.7369], ["O", 0.7129, 0.8973, 0.1768], ["O", 0.7989, 0.513, 0.7293], ["O", 0.4561, 0.7795, 0.9485], ["O", 0.4659, 0.1782, 0.8909], ["O", 0.9994, 0.1664, 0.298], ["O", 0.1821, 0.0683, 0.3784], ["O", 0.7254, 0.0418, 0.0476], ["O", 0.7135, 0.3414, 0.6011], ["O", 0.2959, 0.24, 0.0292], ["O", 0.1027, 0.886, 0.75], ["Si", 0.2558, 0.8212, 0.5174], ["Si", 0.4219, 0.2711, 0.9875], ["O", 0.2661, 0.7315, 0.4078], ["O", 0.4273, 0.9706, 0.2832], ["O", 0.349, 0.9167, 0.49], ["O", 0.905, 0.7897, 0.2299], ["Si", 0.9695, 0.2388, 0.9767], ["O", 0.4646, 0.981, 0.8722], ["Si", 0.4626, 0.937, 0.4097], ["Si", 0.6064, 0.3675, 0.5284], ["Si", 0.2786, 0.4842, 0.5104], ["B", 0.7663, 0.324, 0.3622], ["O", 0.3747, 0.5764, 0.549], ["O", 0.7268, 0.0218, 0.6045], ["O", 0.8266, 0.9144, 0.8835], ["O", 0.5474, 0.5819, 0.9221], ["B", 0.8443, 0.728, 0.3068], ["O", 0.6536, 0.7136, 0.5286], ["O", 0.1964, 0.4727, 0.6257], ["Si", 0.6292, 0.7351, 0.3974], ["Si", 0.7926, 0.4229, 0.0475], ["O", 0.5028, 0.2857, 0.5683]]}, "run_times": ["r²SCAN and HSE06 on the channel's crystal in our DFT code (4 atoms): 11 s on 16 vCPUs (Intel Xeon).", "melt, quench and vibrations of the glass with PET-MAD, 6 runs (116 atoms): 1,017 to 2,958 s each on 4 vCPUs (AMD EPYC, Intel Xeon).", "r²SCAN relaxation of the glass in our DFT code, 6 runs (116 atoms): 87 to 425 s each on 16 vCPUs (AMD EPYC, Intel Xeon).", "levels of the glass in our DFT code, once with HSE06 and twice with dielectric-dependent PBE0, 6 runs (116 atoms): 215 to 599 s each on 16 vCPUs (AMD EPYC, Intel Xeon).", "melt and quench of the insulator on the channel with PET-MAD, 10 runs (293 atoms): 1,166 to 1,856 s each on 16 vCPUs (AMD EPYC).", "r²SCAN relaxation of the stack in our DFT code, 10 runs (383 atoms): 202 to 1,067 s each on 16 vCPUs (AMD EPYC, Intel Xeon)."]}